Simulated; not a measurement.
{"formula": "HfMnAs2", "space_group": "P-6m2", "property": "electric field gradients and quadrupole couplings", "method": {"name": "r²SCAN", "program": "dft", "known_error": "In our tests on 74 crystals, none a known magnet or with a U, 83 quadrupole couplings lay typically 10% from the measured ones, but small ones can be far off, and in four salts with nearly degenerate d orbitals Fe's Mössbauer splittings were mostly 1.6 to 3 times too large."}, "notes": ["The gradients are for atoms at rest. Vzz is the tensor's principal value of largest size. A coupling is the size of eQVzz/h, for the isotope's tabulated quadrupole moment Q (Stone, IAEA, INDC(NDS)-0833, 2021). A site's number counts its element's sites in the structure's order.", "Spin–orbit coupling is left out, which can move the gradients at and beside Hf. In our tests it moved some heavy elements' by next to nothing, and Bi's in Bi₂Se₃ by over half.", "The gradients are those of the magnetic state, whose order, uneven filling of the orbitals or slight distortion can give a site a gradient or an asymmetry that the structure's symmetry forbids. Where it makes a site's atoms differ, the largest is given. An NQR line leaves out the hyperfine field of that order, which would split it.", "The remaining notes are on the crystal's structure and ground state.", "r²SCAN can give a metal moments that are too large, or that the real one lacks, and can choose the wrong order."], "caution": "Some of these results are doubtful; see the notes after them.", "structure": {"cell": {"a": 3.789, "c": 12.165}, "sites": [["Hf", "2g", 0, 0, 0.3655], ["Mn", "2h", "1/3", "2/3", 0.1235], ["As", "1a", 0, 0, 0], ["As", "1d", "1/3", "2/3", 0.5], ["As", "2i", "2/3", "1/3", 0.2365]], "relaxed_in": "r²SCAN", "starting_structure": "a calculated one from the Open Quantum Materials Database"}, "values": {"sites": {"Hf": {"Vzz_1e21_V_per_m2": -10.8, "asymmetry": 0.0, "isotope": "177Hf", "quadrupole_coupling_size_MHz": 883, "highest_NQR_line_MHz": 189}, "Mn": {"Vzz_1e21_V_per_m2": -0.89, "asymmetry": 0.0, "isotope": "55Mn", "quadrupole_coupling_size_MHz": 7.07, "highest_NQR_line_MHz": 2.12}, "As1": {"Vzz_1e21_V_per_m2": -3.63, "asymmetry": 0.0, "Vzz_axis": "along c", "isotope": "75As", "quadrupole_coupling_size_MHz": 27.3, "highest_NQR_line_MHz": 13.6}, "As2": {"Vzz_1e21_V_per_m2": -0.79, "asymmetry": 0.0, "Vzz_axis": "along c", "isotope": "75As", "quadrupole_coupling_size_MHz": 5.92, "highest_NQR_line_MHz": 2.96}, "As3": {"Vzz_1e21_V_per_m2": 5.45, "asymmetry": 0.0, "Vzz_axis": "along c", "isotope": "75As", "quadrupole_coupling_size_MHz": 41.0, "highest_NQR_line_MHz": 20.5}}}, "ground_state": {"method": "r²SCAN", "program": "dft", "energy_above_hull_meV_per_atom": 98, "magnetic_order": "antiferromagnetic"}, "notes_on_the_results": {"notes": ["By Löwdin's projections, As1's p orbital along the axis of Vzz holds 1.34 electrons, and the two across it 1.30 each on average; As2's p orbital along the axis of Vzz holds 1.32 electrons, and the two across it 1.28 each on average; As3's p orbital along the axis of Vzz holds 1.32 electrons, and the two across it 1.38 each on average. These counts move charge from anions to cations, so they compare only between sites with like neighbours, and to about 0.03 electron. In our tests an imbalance of under 0.2 electron followed the gradient poorly.", "At Hf and Mn, a coarser mesh of k-points may change the gradient by up to a quarter, or by 0.04 × 10²¹ V/m² where it is small.", "The remaining notes are on the crystal's structure and ground state.", "The crystal lies 98 meV per atom above another structure of this formula, one from our own calculations in space group P-3m1."]}, "run_times": {"this_property": ["r²SCAN single point with electric field gradients, 2 runs (16 atoms, spin-polarised): 42 s (338 k-points) and 73 s (867 k-points) on 16 vCPUs (Intel Xeon).", "r²SCAN single point (16 atoms, 392 k-points, spin-polarised): 27 s on 16 vCPUs (AMD EPYC).", "Together these used 38 vCPU-minutes."]}}